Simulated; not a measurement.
{"formula": "Cu2MnPaO6", "space_group": "P1", "property": "magnetic ground state among collinear orders", "method": {"name": "r²SCAN+U (U = 1.7 eV on Mn)", "program": "dft", "known_error": "On oxides and halides with a U in our tests, it told rightly whether a magnet has a net moment or is an antiferromagnet in 158 of 184, missed measured ordered moments by 0.3 μB on average, and gave an order to 10 of 11 that really have none."}, "notes": ["The moments are spins alone, and a site's is that within a sphere whose radius is about 0.4 of its atom's shortest bond.", "A label such as Cu1 counts that element's sites, in the structure's order.", "The values with spin–orbit coupling rest on a further run, with no atom moved and the spins started along c. All the others leave it out.", "Few compounds of Pa have been made, so a missing competing phase is likelier than usual.", "r²SCAN binds monovalent Cu in oxides too weakly against divalent Cu and the metal, by about 0.1 eV for each Cu atom in our test against measurement. So it makes Cu₂O unstable against CuO and Cu, though the real one is stable."], "caution": "Some of these results are doubtful; see the notes after them.", "structure": {"cell": {"a": 5.216, "b": 5.232, "c": 5.559, "alpha": 61.87, "beta": 86.43, "gamma": 62.7}, "sites": [["Cu", "1a", 0, 0, 0], ["Cu", "1a", 0.4703, 0.0252, 0.4997], ["Mn", "1a", 0.1958, 0.6027, 0.5994], ["Pa", "1a", 0.6933, 0.6029, 0.1034], ["O", "1a", 0.0929, 0.5354, 0.3031], ["O", "1a", 0.2759, 0.7991, 0.7954], ["O", "1a", 0.4068, 0.7944, 0.3469], ["O", "1a", 0.5877, 0.096, 0.7836], ["O", "1a", 0.764, 0.1125, 0.2831], ["O", "1a", 0.961, 0.4427, 0.8311]], "relaxed_in": "r²SCAN+U (U = 1.7 eV on Mn)", "starting_structure": "a calculated one from the Alexandria database"}, "values": {"magnetic_order": "antiferromagnetic", "kind_of_order_is_decided_in_this_method": true, "net_moment_μB_per_formula_unit": 0.0, "site_moments_μB": {"Cu1": [0.6, -0.6], "Cu2": [0.61, -0.61], "Mn": [3.33, -3.33], "O1": [0.07, -0.07], "O3": [0.04, -0.04], "O4": [0.12, -0.12], "O5": [0.06, -0.06], "O6": [0.08, -0.08]}, "with_spin_orbit": {"sizes_of_spin_moments_μB": {"Cu": 0.6, "Mn": 3.33}}, "without_it_on_the_same_k_points": {"sizes_of_spin_moments_μB": {"Cu": 0.61, "Mn": 3.33}}, "list_of_orders": [{"order": "the ground state's order (spins opposed in none of the Cu1–Mn pairs at 2.90 Å, all of the Cu2–Mn pairs at 3.30 Å, all of the Cu1–Mn pairs at 3.49 Å, all of the Cu1–Cu2 pairs at 3.79 Å and none at 3.97 Å)", "energy_meV_per_magnetic_atom": -33}, {"order": "spins opposed in all of the Cu1–Mn pairs at 2.90 Å, none of the Cu2–Mn pairs at 3.30 Å, all of the Cu1–Mn pairs at 3.49 Å, all of the Cu1–Cu2 pairs at 3.79 Å and half at 3.97 Å", "energy_meV_per_magnetic_atom": -22}, {"order": "spins opposed in none of the Cu1–Mn pairs at 2.90 Å, none of the Cu2–Mn pairs at 3.30 Å, all of the Cu1–Mn pairs at 3.49 Å, none of the Cu1–Cu2 pairs at 3.79 Å and half at 3.97 Å", "energy_meV_per_magnetic_atom": -18.9}, {"order": "Cu opposed to Mn (spins opposed in all of the Cu1–Mn pairs at 2.90 Å, all of the Cu2–Mn pairs at 3.30 Å, all of the Cu1–Mn pairs at 3.49 Å, none of the Cu1–Cu2 pairs at 3.79 Å and none at 3.97 Å)", "energy_meV_per_magnetic_atom": -15.3}, {"order": "parallel spins", "energy_meV_per_magnetic_atom": 0}]}, "ground_state": {"method": "r²SCAN+U", "program": "dft", "energy_above_hull_meV_per_atom": 133}, "notes_on_the_results": {"notes": ["By their coarse meshes of k-points, the list's energies can be several meV off.", "Spins are parallel out to 3.00 Å, and opposed in all of the Cu2–Mn pairs at 3.31 Å and in all of the Cu1–Mn pairs at 3.46 Å. The spins form (1 0 −1) layers 1.4 to 2.3 Å apart, two up and two down.", "This is the lowest state found from 16 collinear starts. The list's distances and energies, per Cu or Mn atom, are from rougher runs with fewer k-points, on the structure relaxed from parallel spins. With the two compared states relaxed and with the full k-points, this state lies 35 meV per Cu or Mn atom below parallel spins. The list leaves out further states, from −11.5 up.", "The electrons with a U may settle in several states, and this is the lowest that a search found in this cell.", "The crystal has moments on Cu, which has no U, and in our tests on such compounds the gap in r²SCAN+U was typically a third of HSE06's."]}}